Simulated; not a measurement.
{"formula": "SrRh6SbAs3", "space_group": "P-6m2", "property": "electric field gradients and quadrupole couplings", "method": {"name": "r²SCAN", "program": "dft", "known_error": "In our tests on 74 crystals, 83 quadrupole couplings of various elements lay typically 10% from the measured ones, and within 25% four times in five, though small ones can be far off."}, "notes": ["The gradients are for atoms at rest. Vzz is the tensor's principal value of largest size. A coupling is the size of eQVzz/h, for the isotope's tabulated quadrupole moment Q (Stone, IAEA, INDC(NDS)-0833, 2021). A site's number counts its element's sites in the structure's order.", "Spin–orbit coupling is left out, which can move the gradients at and beside Sb. In our tests it moved some heavy elements' by next to nothing, and Bi's in Bi₂Se₃ by over half."], "caution": "Some of these results are doubtful; see the notes after them.", "structure": {"cell": {"a": 7.359, "c": 3.883}, "sites": [["Sr", "1a", 0, 0, 0], ["Rh", "3j", 0.5397, 0.4603, 0], ["Rh", "3k", 0.1962, 0.8038, 0.5], ["Sb", "1c", "1/3", "2/3", 0], ["As", "3k", 0.809, 0.191, 0.5]], "relaxed_in": "r²SCAN", "starting_structure": "a calculated one from the Open Quantum Materials Database"}, "values": {"sites": {"Sr": {"Vzz_1e21_V_per_m2": -2.32, "asymmetry": 0.0, "isotope": "87Sr", "quadrupole_coupling_size_MHz": 17.1, "highest_NQR_line_MHz": 2.85}, "Rh1": {"Vzz_1e21_V_per_m2": -2.7, "asymmetry": 0.02}, "Rh2": {"Vzz_1e21_V_per_m2": 2.4, "asymmetry": 0.01}, "Sb": {"Vzz_1e21_V_per_m2": -1.92, "asymmetry": 0.0, "isotope": "121Sb", "quadrupole_coupling_size_MHz": 25.3, "highest_NQR_line_MHz": 7.58}, "As": {"Vzz_1e21_V_per_m2": -5.06, "asymmetry": 0.75, "Vzz_axis": "at right angles to c", "isotope": "75As", "quadrupole_coupling_size_MHz": 38.0, "highest_NQR_line_MHz": 20.7}}}, "ground_state": {"method": "r²SCAN", "program": "dft", "energy_above_hull_meV_per_atom": 32, "magnetic_order": "none"}, "notes_on_the_results": {"notes": ["By Löwdin's projections, As's p orbital along the axis of Vzz holds 1.18 electrons, and the two across it 1.13 each on average. These counts move charge from anions to cations, so they compare only between sites with like neighbours, and to about 0.03 electron. In our tests an imbalance of under 0.2 electron followed the gradient poorly.", "At Sr, Rh1, Rh2 and Sb, a coarser mesh of k-points may change the gradient by up to a quarter, or by 0.04 × 10²¹ V/m² where it is small."]}, "run_times": {"this_property": ["r²SCAN single point with electric field gradients (11 atoms, 1,296 k-points): 17 s on 16 vCPUs (AMD EPYC).", "r²SCAN single point with electric field gradients (11 atoms, 637 k-points): 29 s on 4 vCPUs (AMD EPYC).", "r²SCAN single point (11 atoms, 637 k-points): 31 s on 4 vCPUs (AMD EPYC).", "Together these used 8.5 vCPU-minutes."]}}